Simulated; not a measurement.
{"formula": "ZnS", "space_group": "F-43m", "property": "a dopant's or impurity's charge states, levels and formation energy", "of": {"defect": "As on Zn's site"}, "series": ["Guests on Zn's site in ZnS (F-43m)", "As on Zn's site in different crystals"], "results": {"r²SCAN": {"method": {"name": "r²SCAN supercell at one k-point, searched from several starting structures in PBEsol, corrected for its size, and set against HSE06's band edges, with the energies of the states that are stable or nearly so from a larger supercell of 128 atoms", "program": "VASP 6.6.1 for the supercells and the alignment of the band edges, and our DFT code for the host's permittivities, gap in HSE06 and competing phases, with our own scripts for the search, the relaxations and the size correction", "known_error": "As it's run here, against 16 measured levels of s and p elements on a site (12 in Si or Ge), this method was 0.09 eV off on average, or 7% of the gap (34% at worst), where guessing mid-gap is 31% off. That passed our mark. It gave no value for 2 more. The tests of the method as it's run here weren't blind: the calculation, and our rules for which values count, were refined after results on those cases had been seen, though nothing was fitted to them. Formation energies were checked only for 8 interstitial 3d metals in Si, and were 0.43 eV (16%) from measured ones on average, and mostly too low.", "formation_energies": "They are VASP's, all raised by 0.02 eV, which is our DFT code's difference from it on single points at a charge of +1, each with its own elements. That is because VASP's PAW files here are lighter."}, "values": {"host_band_gap_in_HSE06_eV": 3.38, "stable_charges": [3, 2, 1, 0, -1], "transition_levels": [{"charges": "+3/+2", "above_valence_band_eV": 0.0, "below_conduction_band_eV": 3.37}, {"charges": "+2/+1", "above_valence_band_eV": 0.33, "below_conduction_band_eV": 3.05}, {"charges": "+1/0", "above_valence_band_eV": 1.96, "below_conduction_band_eV": 1.42}, {"charges": "0/-1", "above_valence_band_eV": 2.71, "below_conduction_band_eV": 0.66}], "formation_energy_with_fermi_level_at_valence_band_top_eV": {"+3": -0.04, "+2": -0.03, "+1": 0.29, "0": 2.25, "-1": 4.97, "-2": 8.36, "-3": 12.01}, "formation_energy_with_fermi_level_in_mid_gap_eV": 1.98, "growth_for_these_energies": {"favours_the_defect": "most", "chemical_potentials_from_elements_at_0_K_eV": {"As": 0.0, "Zn": -1.63}, "in_equilibrium_with": ["solid As₄S₄ from the Materials Project"]}, "unpaired_electrons": {"+3": 0, "+2": 1, "+1": 0, "0": 1, "-1": 0}, "capture_of_a_carrier": {"charge_before": 0, "captures": "hole", "zero_phonon_line_eV": 1.96, "relaxation_energy_eV": 0.82, "mean_phonon_energy_meV": 18, "huang_rhys_factor": 45.3, "classical_barrier_to_nonradiative_capture_eV": 0.39, "emission_peak_if_radiative_eV": 1.14, "emission_width_at_300_K_eV": 0.5}}, "bader_charges": {"method": "Bader's partition of r²SCAN's density in our DFT code, on VASP's structures and spins, in units of e. They are usually much smaller than formal charges.", "by_the_cell's_charge": {"+3": {"guest": 1.19, "atom_that_it_replaces": 0.97, "nearest_neighbours": [{"element": "S", "count": 4, "mean_charge": -0.67, "in_the_perfect_crystal": -0.97}]}, "+2": {"guest": 0.97, "atom_that_it_replaces": 0.97, "nearest_neighbours": [{"element": "S", "count": 4, "mean_charge": -0.73, "in_the_perfect_crystal": -0.97}]}, "+1": {"guest": 0.91, "atom_that_it_replaces": 0.97, "nearest_neighbours": [{"element": "S", "count": 4, "mean_charge": -0.84, "in_the_perfect_crystal": -0.97}]}, "0": {"guest": 0.61, "atom_that_it_replaces": 0.97, "nearest_neighbours": [{"element": "S", "count": 4, "mean_charge": -0.89, "in_the_perfect_crystal": -0.97}]}, "−1": {"guest": 0.29, "atom_that_it_replaces": 0.97, "nearest_neighbours": [{"element": "Zn", "count": 1, "mean_charge": 0.91, "in_the_perfect_crystal": 0.97}, {"element": "S", "count": 3, "mean_charge": -0.91, "in_the_perfect_crystal": -0.97}]}}}, "second_code": {"method": "Our DFT code repeated the stable states in r²SCAN as single points on VASP's structures and spins, with its own PAW files and its own energies of the elements. It then searched each for a lower electronic state, with the spin free and the atoms held. The structures, the band edges, any change in a larger supercell and any hydrogen-like estimate are taken from the first calculation, so those aren't checked.", "levels_above_valence_band": {"(+3/+2)": {"VASP_eV": 0.0, "dft_eV": 0.01, "difference_as_percent_of_the_gap": 0.3}, "(+2/+1)": {"VASP_eV": 0.33, "dft_eV": 0.34, "difference_as_percent_of_the_gap": 0.3}, "(+1/0)": {"VASP_eV": 1.96, "dft_eV": 1.97, "difference_as_percent_of_the_gap": 0.3}, "(0/−1)": {"VASP_eV": 2.71, "dft_eV": 2.71, "difference_as_percent_of_the_gap": -0.1}}, "formation_energy_from_the_elements_in_mid_gap": {"VASP_eV": 3.6, "dft_eV": 3.62, "difference_as_percent": 0.6}, "search_by_charge": {"+3": "It found no state more than 0.05 eV lower.", "+2": "It found no state more than 0.05 eV lower.", "+1": "It found no state more than 0.05 eV lower.", "0": "It found no state more than 0.05 eV lower.", "−1": "It found no state more than 0.05 eV lower."}}, "g0w0": {"method": "Our DFT code ran G₀W₀ from r²SCAN, without spin–orbit coupling, on the host's own cell, with a k-mesh of 4×4×4, and on the defect's closed shells, with the supercell's 54 sites and one k-point. A closed shell's quasiparticle gives the level with the atoms held, and our own code corrects that for the cell's size, taking its charge as a point. VASP's energy of the relaxation that follows is added where an electron leaves, and subtracted where one arrives. A level that takes several electrons at once is the mean of its steps. These levels weren't converged in the cell's size or checked against measurements, and a d or f level can depend strongly on the functional from which G₀W₀ starts.", "host's_gap_eV": 3.76, "levels": {"(+3/+2)": {"r²SCAN's_level_as_percent_of_HSE06's_gap": 0, "G₀W₀'s_level_above_its_valence_band_eV": 0.3, "as_percent_of_its_gap": 8, "steps": [{"from_charge": 3, "to_charge": 2, "G₀W₀'s_level_with_the_atoms_held_eV": 1.0, "r²SCAN's_relaxation_energy_eV": 0.75, "change_in_a_larger_supercell_eV": 0.05}]}, "(+2/+1)": {"r²SCAN's_level_as_percent_of_HSE06's_gap": 10, "G₀W₀'s_level_above_its_valence_band_eV": 0.52, "as_percent_of_its_gap": 14, "steps": [{"from_charge": 1, "to_charge": 2, "G₀W₀'s_level_with_the_atoms_held_eV": 0.09, "r²SCAN's_relaxation_energy_eV": 0.4, "change_in_a_larger_supercell_eV": 0.04}]}, "(+1/0)": {"r²SCAN's_level_as_percent_of_HSE06's_gap": 58, "G₀W₀'s_level_above_its_valence_band_eV": 2.26, "as_percent_of_its_gap": 60, "steps": [{"from_charge": 1, "to_charge": 0, "G₀W₀'s_level_with_the_atoms_held_eV": 3.38, "r²SCAN's_relaxation_energy_eV": 1.1, "change_in_a_larger_supercell_eV": -0.01}]}, "(0/−1)": {"r²SCAN's_level_as_percent_of_HSE06's_gap": 80, "G₀W₀'s_level_above_its_valence_band_eV": 3.0, "as_percent_of_its_gap": 80, "steps": [{"from_charge": -1, "to_charge": 0, "G₀W₀'s_level_with_the_atoms_held_eV": 2.31, "r²SCAN's_relaxation_energy_eV": 0.73, "change_in_a_larger_supercell_eV": -0.05}]}}}}, "HSE06": {"method": {"name": "HSE06 supercell at one k-point, with the atoms relaxed from where r²SCAN left them after a search in PBEsol, and corrected for its size, with r²SCAN's changes of energy in a larger supercell of 128 atoms", "program": "Our DFT code, after the semilocal runs in VASP 6.6.1, with our own scripts for the search, the relaxations and the size correction", "known_error": "As it's run here, against 18 measured levels of s and p elements on a site (13 in Si or Ge), this method was 0.08 eV off on average, or 9% of the gap (36% at worst), and mostly too high, where guessing mid-gap is 32% off. That passed our mark. The tests of the method as it's run here weren't blind: the calculation, and our rules for which values count, were refined after results on those cases had been seen, though nothing was fitted to them."}, "values": {"host_band_gap_eV": 3.38, "stable_charges": [3, 2, 1, 0, -1], "transition_levels": [{"charges": "+3/+2", "above_valence_band_eV": 0.17, "below_conduction_band_eV": 3.21}, {"charges": "+2/+1", "above_valence_band_eV": 0.39, "below_conduction_band_eV": 2.99}, {"charges": "+1/0", "above_valence_band_eV": 2.0, "below_conduction_band_eV": 1.38}, {"charges": "0/-1", "above_valence_band_eV": 2.7, "below_conduction_band_eV": 0.68}], "capture_of_a_carrier": {"charge_before": 0, "captures": "hole", "zero_phonon_line_eV": 2.0, "relaxation_energy_eV": 0.88, "mean_phonon_energy_meV": 19, "huang_rhys_factor": 45.7, "classical_barrier_to_nonradiative_capture_eV": 0.36, "emission_peak_if_radiative_eV": 1.12, "emission_width_at_300_K_eV": 0.51}}}, "DD-RSH-CAM": {"method": {"name": "DD-RSH-CAM supercell at one k-point, with the atoms relaxed from where r²SCAN left them after a search in PBEsol, and corrected for its size, with r²SCAN's changes of energy in a larger supercell of 128 atoms", "program": "Our DFT code, after the semilocal runs in VASP 6.6.1, with our own scripts for the search, the relaxations and the size correction", "known_error": "As it's run here, against 16 measured levels of s and p elements on a site (13 in Si or Ge), this method was 0.10 eV off on average, or 10% of the gap (42% at worst), and mostly too high, where guessing mid-gap is 31% off. That passed our mark. It gave no value for 2 more. The tests of the method as it's run here weren't blind: the calculation, and our rules for which values count, were refined after results on those cases had been seen, though nothing was fitted to them."}, "values": {"host_band_gap_eV": 4.09, "stable_charges": [3, 2, 1, 0, -1, -2], "transition_levels": [{"charges": "+3/+2", "above_valence_band_eV": 0.68, "below_conduction_band_eV": 3.42}, {"charges": "+2/+1", "above_valence_band_eV": 0.87, "below_conduction_band_eV": 3.22}, {"charges": "+1/0", "above_valence_band_eV": 2.43, "below_conduction_band_eV": 1.66}, {"charges": "0/-1", "above_valence_band_eV": 3.15, "below_conduction_band_eV": 0.94}, {"charges": "-1/-2", "above_valence_band_eV": 3.92, "below_conduction_band_eV": 0.17}], "capture_of_a_carrier": {"charge_before": 0, "captures": "hole", "zero_phonon_line_eV": 2.43, "relaxation_energy_eV": 0.91, "mean_phonon_energy_meV": 21, "huang_rhys_factor": 44.2, "classical_barrier_to_nonradiative_capture_eV": 0.63, "emission_peak_if_radiative_eV": 1.52, "emission_width_at_300_K_eV": 0.52}}}}, "agreement": "The functionals r²SCAN, HSE06 and DD-RSH-CAM agree that this defect can turn positive (a donor level) or negative (an acceptor level), but not on its charges: in r²SCAN and HSE06 it is stable at a charge of +3, +2, +1, 0 and −1; in DD-RSH-CAM at +3, +2, +1, 0, −1 and −2. A level counts here however deep it is, and needn't dope the crystal. Of the levels that can be compared, (+3/+2) differs most: r²SCAN, HSE06 and DD-RSH-CAM put it 0%, 5% and 17% of the way up their gaps, and differ by 17% of the gap. These results aren't independent: the hybrids start from r²SCAN's structures and spins, or from each other's, and try no other charge, and r²SCAN takes HSE06's band edges.", "formation_energy_from_the_elements_in_mid_gap": {"about": "The guest comes from its element at 0 K, and any atom that it replaces returns to its own, so no compound limits their chemical potentials. The Fermi level is in the middle of HSE06's gap, and each method has its own lowest charge there. The elements have r²SCAN's structures and magnetic orders in each method, but for weak moments and moves worth under 0.05 eV, and any change that r²SCAN found in a larger supercell is added in each. Unless it's noted otherwise, the r²SCAN and rev-vdW-DF2 values are VASP's, shifted by our DFT code's difference from it on single points in r²SCAN. The HSE06 value comes from the same code and supercells as its levels, with no dispersion forces. The rev-vdW-DF2 value comes from single points in VASP on r²SCAN's structures and spins, at each charge within 0.5 eV of the lowest in r²SCAN. HSE06's and rev-vdW-DF2's formation energies haven't been checked against measurements.", "r²SCAN": {"program": "VASP, shifted towards our DFT code", "charge": 1, "energy_eV": 3.62}, "HSE06": {"program": "our DFT code", "charge": 1, "energy_eV": 3.74, "by_charge_with_fermi_level_at_valence_band_top_eV": {"+3": 1.5, "+2": 1.67, "+1": 2.05, "0": 4.05, "−1": 6.75}}, "rev-vdW-DF2": {"program": "VASP, shifted towards our DFT code", "charge": 1, "energy_eV": 3.06}, "agreement": {"on_the_sign": "they agree", "spread_eV": 0.68, "spread_as_percent_of_the_mean_size": 20}}, "explaining_quantities": {"about": "These are for the first supercell, and the charges that came out stable, except those whose energy is only an estimate. Each functional relaxes from the last one's structure, and stops once it's predicted to gain under 8 meV more (16 in r²SCAN, after its first step), so distances may be a few hundredths of an Å off its own minimum, or still the last one's. One k-point can split bonds that should be equal, by as much as 6% for a soft centre in a narrow gap, and so a splitting of that size doesn't show a real distortion. A guest's move off its site may be false too. Orbitals are Kohn–Sham ones at the supercell's one k-point, which misses the band edges, and count from that functional's own valence-band top with no correction for the cell's charge, so they aren't transition levels. The nearest atoms needn't all be bonded.", "host_band_edges_on_r²SCAN's_structure_with_the_mean_potentials_aligned": {"r²SCAN": {"valence_band_top_eV": 0.0, "conduction_band_bottom_eV": 2.7}, "HSE06": {"valence_band_top_eV": -0.45, "conduction_band_bottom_eV": 2.92}}, "host_static_permittivity_in_r²SCAN_principal_values": [8.5, 8.5, 8.5], "r²SCAN": {"moments_and_shares": "within VASP's atomic spheres", "nearest_atoms_of_the_replaced_atom_Å": {"S": [2.33, 2.33, 2.34, 2.34]}, "by_charge": {"+3": {"nearest_atoms_Å": {"S": [2.22, 2.22, 2.22, 2.22]}, "guest_off_its_site_Å": 0.01, "largest_move_of_a_host_atom_Å": 0.16, "the_cell's_moment_μB": 0, "highest_filled_orbital": {"eV": -0.2, "percent_on_the_guest": 0}, "lowest_empty_orbital": {"eV": 0.87, "percent_on_the_guest": 25}}, "+2": {"no_atom_moved_in_this_functional": true, "nearest_atoms_Å": {"S": [2.35, 2.36, 2.4, 2.4]}, "guest_off_its_site_Å": 0.03, "largest_move_of_a_host_atom_Å": 0.11, "the_cell's_moment_μB": 1, "moment_on_the_guest_μB": 0.1, "highest_filled_orbital": {"eV": -0.04, "percent_on_the_guest": 18}, "lowest_empty_orbital": {"eV": 0.53, "percent_on_the_guest": 20}}, "+1": {"no_atom_moved_in_this_functional": true, "nearest_atoms_Å": {"S": [2.41, 2.43, 2.51, 2.51]}, "guest_off_its_site_Å": 0.12, "largest_move_of_a_host_atom_Å": 0.25, "the_cell's_moment_μB": 0, "highest_filled_orbital": {"eV": 0.22, "percent_on_the_guest": 17}, "lowest_empty_orbital": {"eV": 2.53, "percent_on_the_guest": 47}}, "0": {"no_atom_moved_in_this_functional": true, "nearest_atoms_Å": {"S": [2.43, 2.47, 2.47, 2.95]}, "guest_off_its_site_Å": 0.74, "largest_move_of_a_host_atom_Å": 0.32, "the_cell's_moment_μB": 1, "moment_on_the_guest_μB": 0.35, "highest_filled_orbital": {"eV": 1.25, "percent_on_the_guest": 47}, "lowest_empty_orbital": {"eV": 2.36, "percent_on_the_guest": 54}}, "-1": {"nearest_atoms_Å": {"S": [2.45, 2.49, 2.51], "Zn": [2.59]}, "guest_off_its_site_Å": 0.87, "largest_move_of_a_host_atom_Å": 0.6, "the_cell's_moment_μB": 0, "highest_filled_orbital": {"eV": 1.71, "percent_on_the_guest": 44}, "lowest_empty_orbital": {"eV": 3.21, "percent_on_the_guest": 44}}}}, "HSE06": {"moments_and_shares": "Hirshfeld's and Voronoi's, in our DFT code", "nearest_atoms_of_the_replaced_atom_Å": {"S": [2.33, 2.33, 2.34, 2.34]}, "by_charge": {"+3": {"nearest_atoms_Å": {"S": [2.21, 2.21, 2.21, 2.21]}, "guest_off_its_site_Å": 0.0, "largest_move_of_a_host_atom_Å": 0.17, "the_cell's_moment_μB": 0, "highest_filled_orbital": {"eV": -0.25, "percent_on_the_guest": 0}, "lowest_empty_orbital": {"eV": 1.76, "percent_on_the_guest": 18}}, "+2": {"nearest_atoms_Å": {"S": [2.32, 2.32, 2.37, 2.37]}, "guest_off_its_site_Å": 0.04, "largest_move_of_a_host_atom_Å": 0.12, "the_cell's_moment_μB": 1, "moment_on_the_guest_μB": 0.12, "highest_filled_orbital": {"eV": 0.35, "percent_on_the_guest": 16}, "lowest_empty_orbital": {"eV": 1.41, "percent_on_the_guest": 16}}, "+1": {"nearest_atoms_Å": {"S": [2.37, 2.39, 2.5, 2.5]}, "guest_off_its_site_Å": 0.15, "largest_move_of_a_host_atom_Å": 0.25, "the_cell's_moment_μB": 0, "highest_filled_orbital": {"eV": 0.46, "percent_on_the_guest": 14}, "lowest_empty_orbital": {"eV": 3.33, "percent_on_the_guest": 40}}, "0": {"nearest_atoms_Å": {"S": [2.39, 2.44, 2.45, 2.93]}, "guest_off_its_site_Å": 0.74, "largest_move_of_a_host_atom_Å": 0.29, "the_cell's_moment_μB": 1, "moment_on_the_guest_μB": 0.57, "highest_filled_orbital": {"eV": 1.38, "percent_on_the_guest": 45}, "lowest_empty_orbital": {"eV": 3.05, "percent_on_the_guest": 50}}, "-1": {"nearest_atoms_Å": {"S": [2.43, 2.47, 2.51], "Zn": [2.61]}, "guest_off_its_site_Å": 0.86, "largest_move_of_a_host_atom_Å": 0.6, "the_cell's_moment_μB": 0, "highest_filled_orbital": {"eV": 1.85, "percent_on_the_guest": 43}, "lowest_empty_orbital": {"eV": 3.99, "percent_on_the_guest": 37}}}}, "DD-RSH-CAM": {"moments_and_shares": "Hirshfeld's and Voronoi's, in our DFT code", "nearest_atoms_of_the_replaced_atom_Å": {"S": [2.33, 2.33, 2.34, 2.34]}, "by_charge": {"+3": {"nearest_atoms_Å": {"S": [2.19, 2.19, 2.19, 2.19]}, "guest_off_its_site_Å": 0.01, "largest_move_of_a_host_atom_Å": 0.16, "the_cell's_moment_μB": 0, "highest_filled_orbital": {"eV": -0.26, "percent_on_the_guest": 0}, "lowest_empty_orbital": {"eV": 2.56, "percent_on_the_guest": 18}}, "+2": {"nearest_atoms_Å": {"S": [2.3, 2.31, 2.36, 2.36]}, "guest_off_its_site_Å": 0.05, "largest_move_of_a_host_atom_Å": 0.13, "the_cell's_moment_μB": 1, "moment_on_the_guest_μB": 0.13, "highest_filled_orbital": {"eV": 0.57, "percent_on_the_guest": 17}, "lowest_empty_orbital": {"eV": 2.19, "percent_on_the_guest": 17}}, "+1": {"nearest_atoms_Å": {"S": [2.36, 2.37, 2.48, 2.49]}, "guest_off_its_site_Å": 0.18, "largest_move_of_a_host_atom_Å": 0.26, "the_cell's_moment_μB": 0, "highest_filled_orbital": {"eV": 0.68, "percent_on_the_guest": 16}, "lowest_empty_orbital": {"eV": 4.0, "percent_on_the_guest": 40}}, "0": {"nearest_atoms_Å": {"S": [2.39, 2.45, 2.45, 2.92]}, "guest_off_its_site_Å": 0.79, "largest_move_of_a_host_atom_Å": 0.3, "the_cell's_moment_μB": 1, "moment_on_the_guest_μB": 0.57, "highest_filled_orbital": {"eV": 1.54, "percent_on_the_guest": 45}, "lowest_empty_orbital": {"eV": 3.73, "percent_on_the_guest": 49}}, "-1": {"nearest_atoms_Å": {"S": [2.41, 2.46, 2.5], "Zn": [2.63]}, "guest_off_its_site_Å": 0.88, "largest_move_of_a_host_atom_Å": 0.6, "the_cell's_moment_μB": 0, "highest_filled_orbital": {"eV": 2.08, "percent_on_the_guest": 44}, "lowest_empty_orbital": {"eV": 4.7, "percent_on_the_guest": 36}}, "-2": {"nearest_atoms_Å": {"S": [2.46, 2.5], "Zn": [2.53, 2.6]}, "guest_off_its_site_Å": 1.33, "largest_move_of_a_host_atom_Å": 1.08, "the_cell's_moment_μB": 1, "moment_on_the_guest_μB": 0.59, "highest_filled_orbital": {"eV": 1.96, "percent_on_the_guest": 40}, "lowest_empty_orbital": {"eV": 4.18, "percent_on_the_guest": 49}}}}}, "structure": {"host": {"relaxed_in": "r²SCAN", "relaxed_by": "our DFT code", "cell": {"a": 5.39}, "sites": [["Zn", "4a", 0, 0, 0], ["S", "4c", 0.25, 0.25, 0.25]], "starting_structure": "a measured one from the Crystallography Open Database"}, "defect_in_r²SCAN": {"supercell_vectors_Å": [[-8.085, 0.0, 8.085], [0.0, 8.085, 8.085], [-8.085, 8.085, 0.0]], "the_16_nearest_atoms_from_the_guest_by_charge_Å": {"+3": [["S", 1.27, -1.29, -1.28], ["S", -1.28, -1.28, 1.28], ["S", -1.29, 1.27, -1.28], ["S", 1.28, 1.28, 1.29], ["Zn", 2.75, -2.76, 0.1], ["Zn", 0.1, -2.76, 2.76], ["Zn", 2.76, -0.1, 2.76], ["Zn", -0.11, -2.76, -2.76], ["Zn", -2.77, -2.76, -0.1], ["Zn", -2.77, -0.09, -2.77], ["Zn", 2.77, 0.11, -2.78], ["Zn", -2.78, 0.1, 2.78], ["Zn", 2.77, 2.78, -0.1], ["Zn", 0.09, 2.78, -2.78], ["Zn", -0.11, 2.79, 2.79], ["Zn", -2.79, 2.79, 0.1]], "+2": [["S", -1.35, 1.38, -1.35], ["S", 1.35, 1.39, 1.35], ["S", 1.4, -1.36, -1.41], ["S", -1.41, -1.36, 1.4], ["Zn", 0.05, -2.72, 2.74], ["Zn", 2.74, -2.72, 0.05], ["Zn", 2.74, -0.04, 2.74], ["Zn", -0.06, -2.72, -2.75], ["Zn", -2.75, -2.72, -0.06], ["Zn", -2.74, -0.05, -2.75], ["Zn", -2.76, 0.09, 2.76], ["Zn", 2.76, 0.09, -2.77], ["Zn", -0.08, 2.78, 2.75], ["Zn", 2.75, 2.78, -0.08], ["Zn", -2.75, 2.77, 0.08], ["Zn", 0.08, 2.78, -2.76]], "+1": [["S", -1.36, 1.46, -1.36], ["S", 1.34, 1.51, 1.34], ["S", 1.48, -1.31, -1.54], ["S", -1.54, -1.32, 1.48], ["Zn", -0.03, -2.62, 2.72], ["Zn", 2.72, -2.62, -0.03], ["Zn", 2.69, 0.08, 2.69], ["Zn", -0.02, -2.62, -2.77], ["Zn", -2.77, -2.62, -0.02], ["Zn", -2.73, 0.06, -2.73], ["Zn", -2.8, 0.17, 2.75], ["Zn", -0.08, 2.84, 2.71], ["Zn", 2.75, 0.17, -2.8], ["Zn", 2.71, 2.84, -0.08], ["Zn", -2.74, 2.83, 0.04], ["Zn", 0.04, 2.83, -2.74]], "0": [["S", 1.05, 1.92, 1.04], ["S", 1.17, -0.98, -1.94], ["S", -1.94, -0.99, 1.16], ["S", -1.67, 1.78, -1.67], ["Zn", -0.4, -2.24, 2.37], ["Zn", 2.37, -2.25, -0.4], ["Zn", 2.35, 0.47, 2.35], ["S", 0.95, -3.53, 0.95], ["Zn", -0.39, -2.23, -3.14], ["Zn", -3.14, -2.23, -0.39], ["S", 0.95, -0.86, 3.66], ["S", 3.67, -0.86, 0.95], ["Zn", -3.17, 0.55, 2.36], ["Zn", -0.43, 3.22, 2.32], ["Zn", 2.37, 0.55, -3.17], ["Zn", 2.33, 3.22, -0.44]], "-1": [["S", -0.93, 1.97, -1.12], ["S", 1.95, -0.81, -1.32], ["S", -1.2, -0.86, 2.03], ["Zn", -1.93, -1.73, -0.03], ["S", 1.87, 2.1, 1.52], ["Zn", 0.5, -2.09, -2.58], ["Zn", -2.27, 0.68, -2.52], ["Zn", 0.46, -2.04, 3.05], ["S", -0.83, -3.42, -1.19], ["Zn", 3.19, -2.02, 0.2], ["S", -3.63, -0.64, -1.17], ["Zn", -2.3, 0.79, 3.1], ["S", -0.88, -0.68, -3.84], ["Zn", -2.2, 3.35, 0.27], ["S", 1.78, -3.32, 1.57], ["Zn", 3.2, 0.73, -2.45]]}}}, "notes": {"on all the methods": ["Charges from +3 to −3 were calculated, in a supercell of 54 atoms whose images lie 11.4 Å apart. There, at one mean-value k-point, away from Γ, VASP relaxed 99 defect structures with PBEsol, and then, with r²SCAN, the best at each charge that the defect held. A relaxation stops, often at its first step in the second functional, once it is predicted to gain under 4 meV more in the first or 8 meV in the second (16 after its first step), and that gain is counted. One that runs out of steps may have up to 50 meV left. The size correction (after Kumagai and Oba) uses a static permittivity of 8.5. Of the structures in PBEsol, 60 began from random distortions, at charges of +3, +2, +1, 0, −1, −2 and −3. Where PBEsol left other forms near the best there, the lowest few were relaxed in r²SCAN too. Last, eleven in PBEsol began from the best structure of a nearby charge. That stage found no clearly lower state that is counted. Since the first supercell's size can decide between close structures, two more of them, at charges of 0 and −2, were relaxed in r²SCAN in a larger one too. No clearly lower state came of that.", "Only the nearest neighbours are listed, so longer bonds may be left out.", "Every value leaves out spin–orbit coupling, which in r²SCAN narrows the host's gap by 0.02 eV (1%).", "The host was relaxed with its symmetry kept. On a coarser k-mesh that both codes took, VASP's gap with the supercell's PAW files differs from our DFT code's in HSE06 by −0.023 eV (−0.7%), and in DD-RSH-CAM by −0.018 eV (−0.4%).", "DD-RSH-CAM's share of exact exchange comes from the electronic permittivity in r²SCAN, and wasn't made self-consistent. Fitted to the screening in the random-phase approximation on r²SCAN's bands, its inverse range is 1.30 Å⁻¹.", "The search can still miss a lower structure. In 91 settled defects of a random sample, twelve further random starting structures at each charge that they held lowered the least energy at some Fermi level by over 0.1 eV in 11, in r²SCAN's first supercell. The median of those falls was 0.4 eV (17% of the gap), and the largest 1.9 eV. Counting unstable charges too, 27 of 424 states fell by over 0.1 eV. This record's values include no such further random structures.", "To scale any error here, 0.1 eV is 3% of this crystal's gap in HSE06. The tests and other runs of ours that the methods' notes cite mostly used earlier builds of the programs."], "on r²SCAN": ["Aligned by the mean electrostatic potential, HSE06's valence-band top lies 0.45 eV below r²SCAN's, and its conduction-band bottom 0.22 eV above r²SCAN's, whose gap is 2.70 eV with the supercell's settings. Unless it is said below, a deep level stays put while those edges move, so its depth changes by that edge's shift.", "With r²SCAN, VASP also relaxed the states that are stable or nearly so in a larger supercell, of 128 atoms whose images lie 15.2 Å apart, and corrected them likewise. That changed their energies by −0.03 eV at +3, +0.02 eV at +2, +0.06 eV at +1, +0.05 eV at 0, 0.00 eV at −1, +0.20 eV at −2 and +0.20 eV at −3. The results include those changes, while the structures and the relaxation that follows a capture are the first cell's. Any other charge takes the change of the nearest one that was repeated. Counting from the valence-band top, the first cell alone gave (+2/+1) at 0.29 eV; (+1/0) at 1.97 eV; (0/−1) at 2.76 eV; (−1/−2) at 3.19 eV.", "At a charge of +3, it has 4 S at 2.22 Å, where Zn had 4 S at 2.33 Å. At a charge of +2, with one unpaired electron and 87% of the atoms' spin on four S and one As, it has 4 S at 2.35 to 2.40 Å, where Zn had 4 S at 2.33 Å. At a charge of +1, it has 4 S at 2.41 to 2.51 Å, where Zn had 4 S at 2.33 Å. At a charge of 0, with one unpaired electron and 61% of the atoms' spin on one As, it has 4 S at 2.43 to 2.95 Å, where Zn had 4 S at 2.33 Å, and lies 0.7 Å off the site. At a charge of −1, it has 3 S at 2.45 to 2.51 Å and 1 Zn at 2.59 Å, where Zn had 4 S at 2.33 Å (of which 1 S is now 3.20 Å away), and lies 0.9 Å off the site.", "At a charge of −3 it or the atoms near it can rearrange, but the best such structure that was found misses being stable by 0.29 eV where it comes nearest: it has 2 S at 2.34 to 2.80 Å and 2 Zn at 2.36 Å, where Zn had 4 S at 2.33 Å (of which 2 S are now 3.37 Å away), and lies 1.7 Å off the site, and one S atom has moved 1.6 Å away from the defect's site.", "At a charge of 0 the defect can capture a hole from the valence-band top, which frees 1.96 eV. The atoms then move, by 5.9 amu^½ Å in mass-weighted distance, and give 0.82 eV to phonons, so the emission peaks at 1.14 eV. Of that relaxation, 0.11 eV is the correction for the cell's size, mostly for the ions' polarisation beyond it. The motion and its forces are only those within the cell. By the forces that set off that motion, the phonons' mean energy is 18 meV, and so the Huang–Rhys factor is 45. That makes the band 0.29 eV wide at half its height in the cold, and 0.50 eV at 300 K. The two states' parabolas cross 0.39 eV up, which is the classical barrier to capture without light. Any error in HSE06's gap passes into these energies. Stiff modes rule the phonons' mean energy, so the Huang–Rhys factor is a lower bound. In our tests of an earlier version of this method in GaN, emission peaks were 0.15 to 0.9 eV too low, or 4 to 26% of its gap.", "That near the valence-band top, and at so high a charge, (+3/+2) may not lie in the gap at all, given the error of the correction for the cell's size.", "With the Fermi level less than 0.02 eV above the valence-band top its energy is below zero, so it would form until it had pushed the Fermi level back.", "The size correction reaches 2.1 eV in the first supercell, so the energy at a charge of +3 and −3 is less sure. The level (+3/+2) lies inside r²SCAN's own valence band, and would leave the gap if it moved with that edge to HSE06's. The level (+2/+1) lies inside r²SCAN's own valence band, and would leave the gap if it moved with that edge to HSE06's. HSE06 often makes so wide a gap too narrow, by a few tenths of an eV or, in the widest, by over 2 eV, so levels may lie further from one edge or both than is given, and one just inside the true gap may be missed. The edges' error also passes into the formation energies of charged states, and of those with a shallow or localised carrier.", "The chemical potentials rest on energies at 0 K in r²SCAN, by our DFT code, of the elements, the host and any competing phases, each relaxed within its symmetry and searched for lower magnetic states in small cells. Those phases were picked from lists of known and predicted crystals by earlier calculations and learned potentials' estimates, so one may have been missed. Unmeasured cells that seem to be only the host with a little of the guest weren't counted.", "The formation energy depends only on the difference between the two chemical potentials, and other pairs may give the same.", "The potentials depend on a compound that is made of molecules, and is counted as a solid at 0 K. If it's a gas in a real growth, the defect's cost could differ by an eV or more."], "on HSE06": ["Our DFT code then relaxed the perfect cell and seven of the defect's structures in HSE06, on the same lattice. The perfect cell's atoms hardly moved. The valence-band top is the perfect cell's highest level, moved by HSE06's step from its k-point to the true top, and the gap of 3.4 eV is HSE06's by our DFT code.", "At each structure's end our DFT code searched for a lower electronic state, with the net spin free. The atoms were held in that search, so it can miss a state that is lower only once they have moved. For the states that count it found none more than 0.03 eV lower.", "With r²SCAN, VASP also relaxed the states that are stable or nearly so in a larger supercell, of 128 atoms whose images lie 15.2 Å apart, and corrected them likewise. That changed their energies by −0.03 eV at +3, +0.02 eV at +2, +0.06 eV at +1, +0.05 eV at 0, 0.00 eV at −1, +0.20 eV at −2 and +0.20 eV at −3. HSE06 wasn't run in that cell, and its energies at those charges are given the same changes. Any other charge takes the change of the nearest one that was repeated.", "As the Fermi level rises through the gap, the defect's charge goes from +3 to +2, then +1, then 0, then −1. (+3/+2) lies 0.17 eV above the valence-band top and 3.21 eV below the conduction-band bottom. (+2/+1) lies 0.39 eV above the valence-band top and 2.99 eV below the conduction-band bottom. (+1/0) lies 2.00 eV above the valence-band top and 1.38 eV below the conduction-band bottom. (0/−1) lies 2.70 eV above the valence-band top and 0.68 eV below the conduction-band bottom.", "Counting from the valence-band top, the study from r²SCAN's energies, in the same gap, has (+3/+2) at 0.00 eV; (+2/+1) at 0.33 eV; (+1/0) at 1.96 eV; (0/−1) at 2.71 eV.", "At a charge of +3, it has 4 S at 2.21 Å, where Zn had 4 S at 2.33 Å. At a charge of +2, with one unpaired electron and 82% of the atoms' spin on four S and one As, it has 4 S at 2.32 to 2.37 Å, where Zn had 4 S at 2.33 Å. At a charge of +1, it has 4 S at 2.37 to 2.50 Å, where Zn had 4 S at 2.33 Å. At a charge of 0, with one unpaired electron and 56% of the atoms' spin on one As, it has 3 S at 2.39 to 2.45 Å, where Zn had 4 S at 2.33 Å (of which 1 S is now 2.93 Å away), and lies 0.7 Å off the site. At a charge of −1, it has 3 S at 2.43 to 2.51 Å and 1 Zn at 2.61 Å, where Zn had 4 S at 2.33 Å (of which 1 S is now 3.15 Å away), and lies 0.9 Å off the site.", "At a charge of −3 it can rearrange, but the best such structure that was found misses being stable by 0.39 eV where it comes nearest: it has 2 S at 2.34 to 2.79 Å and 2 Zn at 2.37 Å, where Zn had 4 S at 2.33 Å (of which 2 S are now 3.33 Å away), and lies 1.7 Å off the site, and one S atom has moved 1.6 Å away from the defect's site.", "The defect's own relaxation in HSE06 gained 0.01 eV at +3, 0.03 eV at +2, 0.02 eV at +1, 0.01 eV at 0, 0.01 eV at −1, 0.02 eV at −2 and 0.02 eV at −3.", "At a charge of 0 the defect can capture a hole from the valence-band top, which frees 2.00 eV. The atoms then move, by 5.7 amu^½ Å in mass-weighted distance, and give 0.88 eV to phonons, so the emission peaks at 1.12 eV. Of that relaxation, 0.12 eV is the correction for the cell's size, mostly for the ions' polarisation beyond it. The motion and its forces are only those within the cell. By the forces that set off that motion, the phonons' mean energy is 19 meV, and so the Huang–Rhys factor is 46. That makes the band 0.31 eV wide at half its height in the cold, and 0.51 eV at 300 K. The two states' parabolas cross 0.36 eV up, which is the classical barrier to capture without light. Any error in HSE06's gap passes into these energies. Stiff modes rule the phonons' mean energy, so the Huang–Rhys factor is a lower bound. This hybrid's light, as it's calculated here, wasn't checked against measurement.", "That near the valence-band top, and at so high a charge, (+3/+2) may not lie in the gap at all, given the error of the correction for the cell's size.", "The charge +2 is stable by only 0.11 eV, which is within this method's error, so it may not be stable at all. HSE06 often makes so wide a gap too narrow, by a few tenths of an eV or, in the widest, by over 2 eV, so levels may lie further from one edge or both than is given, and one just inside the true gap may be missed."], "on DD-RSH-CAM": ["Our DFT code then relaxed the perfect cell and seven of the defect's structures in DD-RSH-CAM, on the same lattice. The perfect cell's atoms hardly moved. The valence-band top is the perfect cell's highest level, moved by DD-RSH-CAM's step from its k-point to the true top, and the gap of 4.1 eV is DD-RSH-CAM's by our DFT code. DD-RSH-CAM's share of exact exchange falls from 100% at short range to 18% at long range, which is the inverse of the crystal's electronic permittivity, and is half way between at 0.4 Å.", "At each structure's end our DFT code searched for a lower electronic state, with the net spin free. The atoms were held in that search, so it can miss a state that is lower only once they have moved. For the states that count it found none more than 0.03 eV lower.", "With r²SCAN, VASP also relaxed the states that are stable or nearly so in a larger supercell, of 128 atoms whose images lie 15.2 Å apart, and corrected them likewise. That changed their energies by −0.03 eV at +3, +0.02 eV at +2, +0.06 eV at +1, +0.05 eV at 0, 0.00 eV at −1, +0.20 eV at −2 and +0.20 eV at −3. DD-RSH-CAM wasn't run in that cell, and its energies at those charges are given the same changes. Any other charge takes the change of the nearest one that was repeated.", "As the Fermi level rises through the gap, the defect's charge goes from +3 to +2, then +1, then 0, then −1, then −2. (+3/+2) lies 0.68 eV above the valence-band top and 3.42 eV below the conduction-band bottom. (+2/+1) lies 0.87 eV above the valence-band top and 3.22 eV below the conduction-band bottom. (+1/0) lies 2.43 eV above the valence-band top and 1.66 eV below the conduction-band bottom. (0/−1) lies 3.15 eV above the valence-band top and 0.94 eV below the conduction-band bottom. (−1/−2) lies 3.92 eV above the valence-band top and 0.17 eV below the conduction-band bottom.", "Counting from the valence-band top, the study from r²SCAN's energies, in HSE06's gap of 3.4 eV, has (+3/+2) at 0.00 eV; (+2/+1) at 0.33 eV; (+1/0) at 1.96 eV; (0/−1) at 2.71 eV. That puts (+3/+2) 3.37 eV, (+2/+1) 3.05 eV, (+1/0) 1.42 eV and (0/−1) 0.66 eV below HSE06's conduction-band bottom.", "At a charge of +3, it has 4 S at 2.19 Å, where Zn had 4 S at 2.33 Å. At a charge of +2, with one unpaired electron and 83% of the atoms' spin on four S and one As, it has 4 S at 2.30 to 2.36 Å, where Zn had 4 S at 2.33 Å. At a charge of +1, it has 4 S at 2.36 to 2.49 Å, where Zn had 4 S at 2.33 Å. At a charge of 0, with one unpaired electron and 57% of the atoms' spin on one As, it has 3 S at 2.39 to 2.45 Å, where Zn had 4 S at 2.33 Å (of which 1 S is now 2.92 Å away), and lies 0.8 Å off the site. At a charge of −1, it has 3 S at 2.41 to 2.50 Å and 1 Zn at 2.63 Å, where Zn had 4 S at 2.33 Å (of which 1 S is now 3.14 Å away), and lies 0.9 Å off the site.", "At a charge of −3 it can rearrange, but the best such structure that was found misses being stable by 0.04 eV where it comes nearest: it has 2 S at 2.34 to 2.77 Å and 2 Zn at 2.38 Å, where Zn had 4 S at 2.33 Å (of which 2 S are now 3.30 Å away), and lies 1.7 Å off the site, and one S atom has moved 1.7 Å away from the defect's site.", "The defect's own relaxation in DD-RSH-CAM gained 0.02 eV at +3, 0.06 eV at +2, 0.05 eV at +1, 0.02 eV at 0, 0.04 eV at −1, 0.05 eV at −2 and 0.05 eV at −3.", "At a charge of 0 the defect can capture a hole from the valence-band top, which frees 2.43 eV. The atoms then move, by 5.9 amu^½ Å in mass-weighted distance, and give 0.91 eV to phonons, so the emission peaks at 1.52 eV. Of that relaxation, 0.12 eV is the correction for the cell's size, mostly for the ions' polarisation beyond it. The motion and its forces are only those within the cell. By the forces that set off that motion, the phonons' mean energy is 21 meV, and so the Huang–Rhys factor is 44. That makes the band 0.32 eV wide at half its height in the cold, and 0.52 eV at 300 K. The two states' parabolas cross 0.63 eV up, which is the classical barrier to capture without light. Any error in DD-RSH-CAM's gap passes into these energies. Stiff modes rule the phonons' mean energy, so the Huang–Rhys factor is a lower bound. This hybrid's light, as it's calculated here, wasn't checked against measurement.", "That near the conduction-band bottom, and at so high a charge, (−1/−2) may not lie in the gap at all, given the error of the correction for the cell's size.", "The charge +2 is stable by only 0.09 eV, which is within this method's error, so it may not be stable at all."]}, "run_times": ["HSE06 single point, with a search for lower states, in our DFT code, 2 runs (54 atoms): 64 to 116 s each on 8 vCPUs (AMD EPYC).", "HSE06 relaxation, with a search for lower states, in our DFT code, 8 runs (54 atoms): 53 to 1,033 s each on 8 vCPUs (AMD EPYC, Intel Xeon).", "HSE06 band edges of the host in our DFT code (2 atoms): 4 s on 16 vCPUs (AMD EPYC).", "DD-RSH-CAM single point, with a search for lower states, in our DFT code, 2 runs (54 atoms): 82 to 165 s each on 8 vCPUs (AMD EPYC).", "DD-RSH-CAM relaxation, with a search for lower states, in our DFT code, 8 runs (54 atoms): 70 to 1,641 s each on 8 vCPUs (AMD EPYC, Intel Xeon).", "DD-RSH-CAM band edges of the host in our DFT code (2 atoms): 7 s on 16 vCPUs (AMD EPYC).", "HSE06 single point of a reference in our DFT code, 2 runs (2 atoms): 15 to 28 s each on 8 vCPUs (AMD EPYC).", "r²SCAN single point, with a search for lower states, in our DFT code, 6 runs (54 atoms): 26 to 91 s each on 8 vCPUs (AMD EPYC, Intel Xeon).", "r²SCAN single point of a reference in our DFT code, 2 runs (2 atoms): 4 to 5 s each on 8 vCPUs (AMD EPYC).", "G₀W₀ of the host in our DFT code (2 atoms): 15 s on 16 vCPUs (Intel Xeon).", "G₀W₀ of a doped supercell in our DFT code, 3 runs (54 atoms): 48 to 112 s each on 16 vCPUs (AMD EPYC)."]}